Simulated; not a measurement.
{"formula": "W10O29", "space_group": "P2/m", "property": "plasma frequency and Fermi velocity", "method": {"name": "r²SCAN+U (U = 3 eV on W)", "program": "The DFT code and BoltzTraP2 26.3.1", "known_error": "In our tests on 28 metals, its plasma frequencies missed the measured ones by 13% in the median and were mostly too high, most of all in the magnets Fe and FeSn, at 1.7 and 2.6 times the measured."}, "notes": ["BoltzTraP2 interpolated the bands from 1106 irreducible k-points. The sums over the Fermi surface are at 300 K, without spin–orbit coupling. The plasma frequency is Drude's, unscreened. All electrons are taken to have one mean free path λ, which isn't calculated. Correlations that make electrons heavier are left out.", "These figures depend on the U, and this method can leave a real Mott insulator metallic.", "These are the figures of the magnetic order that is given, and can change much with that order.", "The remaining notes are on the crystal's structure and ground state.", "r²SCAN+U can choose the wrong magnetic order, or give one to a crystal that really has none."], "caution": "The crystal's structure or ground state is in some doubt; see the notes after the results.", "values": {"plasma_frequency_eV": 2.04, "rms_fermi_velocity_1e5_m_per_s": 4.98, "resistivity_times_mean_free_path_1e-16_ohm_m2": 62.9, "lowest_plasma_frequency_eV": 0.22, "highest_plasma_frequency_eV": 2.8, "resistivity_times_mean_free_path_along_best_axis_1e-16_ohm_m2": 33.9, "resistivity_times_mean_free_path_along_worst_axis_1e-16_ohm_m2": null, "spin_polarisation_of_current_percent": 9}, "structure": {"cell": {"a": 12.139, "b": 3.775, "c": 23.65, "beta": 94.77}, "sites": [["W", "2m", 0.0115, 0, 0.8232], ["W", "2m", 0.1155, 0, 0.3299], ["W", "2m", 0.1424, 0, 0.9731], ["W", "2m", 0.176, 0, 0.619], ["W", "2m", 0.2358, 0, 0.4861], ["W", "2m", 0.276, 0, 0.1225], ["W", "2m", 0.3037, 0, 0.7732], ["W", "2m", 0.4028, 0, 0.2755], ["W", "2m", 0.4325, 0, 0.9255], ["W", "2m", 0.4747, 0, 0.5682], ["O", "1a", 0, 0, 0], ["O", "1d", 0.5, 0, 0], ["O", "2m", 0.0371, 0, 0.6381], ["O", "2m", 0.0507, 0, 0.2591], ["O", "2m", 0.081, 0, 0.8954], ["O", "2m", 0.1254, 0, 0.5322], ["O", "2m", 0.1263, 0, 0.1537], ["O", "2m", 0.1629, 0, 0.7907], ["O", "2m", 0.1719, 0, 0.4158], ["O", "2m", 0.2098, 0, 0.0505], ["O", "2m", 0.252, 0, 0.687], ["O", "2m", 0.2562, 0, 0.3124], ["O", "2m", 0.2908, 0, 0.9483], ["O", "2m", 0.3197, 0, 0.5735], ["O", "2m", 0.3346, 0, 0.2061], ["O", "2m", 0.3689, 0, 0.8446], ["O", "2m", 0.4012, 0, 0.4795], ["O", "2m", 0.4178, 0, 0.1028], ["O", "2m", 0.4576, 0, 0.7429], ["O", "2m", 0.4657, 0, 0.3618], ["O", "2n", 0.0209, 0.5, 0.8172], ["O", "2n", 0.1077, 0.5, 0.3385], ["O", "2n", 0.1445, 0.5, 0.9729], ["O", "2n", 0.1822, 0.5, 0.6108], ["O", "2n", 0.2517, 0.5, 0.488], ["O", "2n", 0.2699, 0.5, 0.129], ["O", "2n", 0.3122, 0.5, 0.7651], ["O", "2n", 0.3964, 0.5, 0.2854], ["O", "2n", 0.4374, 0.5, 0.9221], ["O", "2n", 0.4725, 0.5, 0.5625]], "relaxed_in": "r²SCAN+U (U = 3 eV on W)", "starting_structure": "a measured one from the Crystallography Open Database"}, "ground_state": {"method": "r²SCAN+U", "program": "dft", "energy_above_hull_meV_per_atom": 8, "magnetic_order": "ferromagnetic", "kind_of_order_is_decided_in_this_method": false}, "notes_on_the_results": {"notes": ["The plasma frequency is 2.80 eV along b, 2.15 along a and 0.22 normal to the ab plane, with a root mean square of 2.04.", "The resistivity times λ is 33.9 × 10⁻¹⁶ Ω m² along b, 56.4 along a and 1900 normal to the ab plane, with a harmonic mean of 62.9. A product of over 999 isn't given as a value, since it is only rough, and the k-mesh's noise can make it far too low.", "The mean plasma frequency is 1.51 eV for the majority spin and 1.38 eV for the minority spin, which add in squares. In these sums the two spins have 0.05 and 0.04 states per eV and atom, with root-mean-square velocities of 4.98 and 4.98 × 10⁵ m/s. With one relaxation time, the current's spin polarisation is 9%, in favour of the majority spin.", "The remaining notes are on the crystal's structure and ground state.", "The magnetic order is undecided, since the lowest states are too close to rank with confidence.", "The ground state's Fermi level lies about 0.6 eV above a gap of about 1.4 eV, with 4 electrons between them for every 78 atoms.", "The crystal comes out as a metal with its U, which suits insulators: a U favours moments, and an order of charges or orbitals that would open a gap can be missed."]}, "run_times": {"this_property": ["r²SCAN+U single point with band energies, 18 runs (78 atoms, 120 k-points, spin-polarised): from 3.3 min (bands at 25 k-points) to 9.8 min (bands at 204 k-points) on 16 vCPUs (AMD EPYC), summing to 2.5 h.", "BoltzTraP2, band interpolation and Boltzmann transport, 5 runs (78 atoms): from 4 s (28 bands, 25 irreducible k-points) to 9 s (29 bands, 1,106 irreducible k-points) on 4 vCPUs, summing to 32 s.", "Together these used 40 vCPU-hours."]}}